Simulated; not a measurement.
{"formula": "Ba2ZnHfS5", "space_group": "Cmc2_1", "property": "band gap under pressure", "method": {"name": "r²SCAN+rVV10, from cells of slightly less and more volume with the shape and atoms relaxed, at 0 K", "program": "dft", "known_error": "In our tests of r²SCAN on nine mostly stiff crystals without moments, the gap's dE/d ln V was on average 1.0 eV from the measured one and its dE/dP 7 meV per GPa, though a soft crystal's error per GPa can be many times that."}, "notes": ["The slopes leave out spin–orbit coupling, which can change them.", "The remaining notes are on the crystal's structure and ground state.", "The gap in r²SCAN+rVV10 is typically 20 to 30% too narrow, by our tests."], "values": {"gap_slope_with_pressure_meV_per_GPa": -44.9, "gap_slope_with_log_volume_eV": 2.28, "least_direct_gap_slope_with_log_volume_eV": 1.9, "hydrostatic_bulk_modulus_GPa": 50.8}, "structure": {"cell": {"a": 3.94, "b": 17.849, "c": 12.592}, "sites": [["Ba", "4a", 0, 0.1128, 0], ["Ba", "4a", 0, 0.1273, 0.3781], ["Zn", "4a", 0, 0.443, 0.2429], ["Hf", "4a", 0, 0.2086, 0.6736], ["S", "4a", 0, 0.0627, 0.6437], ["S", "4a", 0, 0.2881, 0.0408], ["S", "4a", 0, 0.3063, 0.3105], ["S", "4a", 0, 0.3457, 0.6857], ["S", "4a", 0, 0.499, 0.4028]], "relaxed_in": "r²SCAN+rVV10", "starting_structure": "a calculated one from the Alexandria database"}, "ground_state": {"method": "r²SCAN+rVV10", "program": "dft", "energy_above_hull_meV_per_atom": 33, "band_gap_eV": 1.32, "band_gap_with_spin_orbit_eV": 1.31, "magnetic_order": "none"}, "notes_on_the_results": {"notes": ["With 2% less and more volume (steps of 0.02 in ln V), and the shape and atoms relaxed, the pressure changes by +1.07 and −0.96 GPa, which is a bulk modulus of 50.8 GPa. Each 1% of volume changes a by 0.22%, b by 0.48% and c by 0.30%.", "The r²SCAN+rVV10 gap changes by −46 meV when squeezed and by +45 meV when stretched, so dE/d ln V is 2.28 eV and dE/dP is −44.9 meV per GPa.", "The least direct gap changes by −38 meV when squeezed and by +38 meV when stretched, so its dE/d ln V is 1.90 eV and its dE/dP is −37.5 meV per GPa."]}, "run_times": {"this_property": ["r²SCAN+rVV10 relaxation in a fixed cell, 6 runs (18 atoms, 120 k-points): from 32 s (4 steps) to 89 s (6 steps) on 16 vCPUs, summing to 4.9 min.", "r²SCAN+rVV10 single point with band energies, 3 runs (18 atoms, bands at 54 k-points): from 16 s (24 k-points) to 37 s (20 k-points) on 16 vCPUs (Intel Xeon), summing to 78 s.", "Together these used 99 vCPU-minutes."]}}